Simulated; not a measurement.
{"formula": "C10H10N4OS", "space_group": "P-1", "property": "orbital make-up of the electronic states", "method": {"name": "r²SCAN+rVV10, with Löwdin's projections of the states", "program": "our DFT code", "known_error": "In our tests on 61 crystals, our DFT code and VASP agreed within 0.05 eV on a centre and 1 point on a share nine times in ten, but another choice of orbitals often changes a share by 10 to 60% of itself, and typically moves a centre by 0.1 eV, or by 0.3 for an early metal's d and 0.7 for a metal's p."}, "notes": ["Our DFT code projects the states on free atoms' orbitals, made orthogonal by Löwdin's method, and our own script averages over energy, so counts and shares are approximate.", "A shell's centre is the mean energy of the middle 80% of its filled states, over all its element's atoms, and its marks are the means around their 10% and 90% points. Its count includes its share of the bonds, so a formally empty shell has one too.", "Energies are from the valence-band top, and states are counted down to −12 eV. A shell may have gaps between its marks, so its centre is a mean and needn't be a level. Weight in a distant band can pull a mark far out, and the centre too.", "The shares of the highest filled and the lowest empty state are means over any states that are degenerate with them. Those within 0.3 eV can differ, since a flatter band nearby can outweigh that state.", "The rest of the states lies in shells that aren't named, such as most elements' outer s, or in no orbital, as between the atoms.", "The remaining notes are on the crystal's structure and ground state.", "In a crystal of molecules, the gap in r²SCAN+rVV10 was typically 35 to 45% narrower than by G₀W₀ in our tests."], "caution": "Some of these results are doubtful; see the notes after them.", "structure": {"cell": {"a": 5.702, "b": 7.647, "c": 12.485, "alpha": 81.31, "beta": 76.36, "gamma": 73.68}, "sites": [["C", "2i", 0.0009, 0.3227, 0.1519], ["C", "2i", 0.0424, 0.6083, 0.7452], ["C", "2i", 0.1437, 0.332, 0.3177], ["C", "2i", 0.17, 0.7666, 0.2122], ["C", "2i", 0.206, 0.7106, 0.1006], ["C", "2i", 0.2221, 0.1989, 0.113], ["C", "2i", 0.2551, 0.801, 0.3729], ["C", "2i", 0.2711, 0.4768, 0.7028], ["C", "2i", 0.3674, 0.2098, 0.279], ["C", "2i", 0.4069, 0.141, 0.1768], ["H", "2i", 0.0239, 0.7342, 0.0797], ["H", "2i", 0.1044, 0.0208, 0.5831], ["H", "2i", 0.1121, 0.383, 0.3979], ["H", "2i", 0.1439, 0.6319, 0.8964], ["H", "2i", 0.2566, 0.1426, 0.0344], ["H", "2i", 0.3046, 0.5665, 0.0972], ["H", "2i", 0.2709, 0.0207, 0.8088], ["H", "2i", 0.3038, 0.4455, 0.6176], ["H", "2i", 0.3159, 0.7909, 0.0401], ["H", "2i", 0.5114, 0.1646, 0.3275], ["O", "2i", 0.3821, 0.9824, 0.8632], ["N", "2i", 0.022, 0.8925, 0.3621], ["N", "2i", 0.0315, 0.1259, 0.7355], ["N", "2i", 0.3502, 0.7151, 0.2753], ["N", "2i", 0.4274, 0.4026, 0.7663], ["S", "2i", 0.3905, 0.8048, 0.4777]], "relaxed_in": "r²SCAN+rVV10", "starting_structure": "a measured one from the Crystallography Open Database"}, "values": {"filled_shells": {"C 2p": {"electrons_per_atom": 2.7, "centre_eV": -5.51, "lower_mark_eV": -9.9, "upper_mark_eV": -1.7}, "H 1s": {"electrons_per_atom": 0.6, "centre_eV": -6.48, "lower_mark_eV": -10.3, "upper_mark_eV": -3.5}, "O 2p": {"electrons_per_atom": 4.6, "centre_eV": -5.28, "lower_mark_eV": -9.8, "upper_mark_eV": -1.8}, "N 2p": {"electrons_per_atom": 3.1, "centre_eV": -5.68, "lower_mark_eV": -10.3, "upper_mark_eV": -1.5}, "S 3p": {"electrons_per_atom": 4.4, "centre_eV": -1.8, "lower_mark_eV": -5.4, "upper_mark_eV": -0.3}}, "shares_within_0.3_eV_of_the_valence_band_top_percent": {"S 3p": 43, "N 2p": 25, "C 2p": 24, "O 2p": 6, "the rest": 1}, "shares_within_0.3_eV_of_the_conduction_band_bottom_percent": {"C 2p": 68, "N 2p": 20, "S 3p": 5, "O 2p": 3, "H 1s": 1, "the rest": 4}, "shares_of_the_highest_filled_state_percent": {"S 3p": 53, "N 2p": 29, "C 2p": 13, "O 2p": 4, "the rest": 1}, "shares_of_the_lowest_empty_state_percent": {"C 2p": 69, "N 2p": 18, "S 3p": 4, "O 2p": 3, "H 1s": 1, "the rest": 4}}, "ground_state": {"method": "r²SCAN+rVV10", "program": "our DFT code", "energy_above_hull_meV_per_atom": 248, "magnetic_order": "none"}, "notes_on_the_results": {"notes": ["What a shell has below the lowest energy that is counted, as in the 2s bands of N, O and F, is left out, so its count can be short. That limit may run through a band here, so the marks and centres of H 1s and N 2p may depend on it."]}, "run_times": {"this_property": ["Our DFT code, r²SCAN+rVV10 single point with density of states (52 atoms, 60 k-points, 440-point k-mesh for the density of states): 96 s on 16 vCPUs (AMD EPYC)."]}}